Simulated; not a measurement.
{"step": "Rh(C2H4)2(Cp)* + O* → Rh(C2H4)2* + cyclo[CH(O)CHCHCHCH]*", "abbreviations": {"Cp": "cyclopentadienyl, C5H5"}, "face": "Rh(100)", "about": "Part of a network of reactions for the thermal atomic layer deposition of Rh on itself. The slab was cut from the crystal at rev-vdW-DF2's lattice (a = 3.811 Å), and is 7.6 Å thick, with its lowest 60% of atoms held. In rev-vdW-DF2 its surface energy is 14% above that of the lowest face that was tried, (111). In rev-vdW-DF2's tests of this slab with Cl, CO and an adatom, a finer k-mesh than the energies' moved an energy of adsorption by up to 0.01 eV (0.6%), a wider cell (where the site was the same) by 0.007 eV (0.4%), and more held layers by 0.02 eV (1.1%), where the percentages are of those energies' mean size.", "method": "Plane-wave PAW DFT in our DFT code. rev-vdW-DF2 made the structures and vibrations, from starts that learned potentials proposed, and r²SCAN+rVV10, optB88-vdW and RPBE are single points on those structures. optB88-vdW is close kin to rev-vdW-DF2, so their agreement shows little, and RPBE has no dispersion, so it binds large fragments too weakly. A star marks what is adsorbed. Each fragment is alone in its cell on a clean face, where a film that grows is crowded and rough. Energies are electronic, with no zero-point energy unless they say so. The slab is Rh125, with its lowest 75 atoms held, in a cell of 1.82 nm² by 25 Å, with a dipole correction. Its k-mesh is 2×2 shifted for structures and 3×3 shifted for energies, which are extrapolated from a Gaussian smearing of 0.2 eV. Each energy had a search for lower electronic states. rev-vdW-DF2's also tested for a magnet, and the other methods have spin only where it found one. Wavenumbers are with the slab held still, so by the reduced mass the stretch of a bond to one of its atoms is too low, by up to about half where that atom is much the lighter. Reactants and products are each at their lowest found, and apart, from runs that aren't among those timed here. For a metal complex that any cycle doses, a whole silane, H2, O2, O3 and N2O, that is only among the forms in which it lands from the gas. Atoms count as bonded within 1.22 times the sum of their covalent radii plus 0.1 Å, and hollows of different stacking aren't told apart.", "search": "The learned potential PET-MAD began 64 scans, and refined the lowest. Another learned potential climbed from 32 copies of the lowest tops. DFT tried 2 of the lowest paths, and a lower one may exist. Moves between sites and conformers are taken to be faster than the step. One calculator jumped between all these structures, which is the likely cause of any warning on its trajectory's energy.", "known_errors": ["Against 15 barriers of small molecules on Ru, Rh, Ir and NiAl, derived from measurements (three are those of functionals that match molecular beams, one of them RPBE), the mean absolute error was 0.41 eV (46% of the mean size) in rev-vdW-DF2, 0.50 (55%) in r²SCAN+rVV10, 0.35 (39%) in optB88-vdW and 0.16 (18%) in RPBE. On average rev-vdW-DF2 put the 7 from the gas 0.56 eV (77%) too low, the 5 splittings on the surface 0.29 eV (31%) too low and the 3 recombinations 0.28 eV (22%) too high. In rev-vdW-DF2, 29 differences between them of over 0.2 eV (0.87 on average) were 58% off, and 86% had the right sign. So rev-vdW-DF2 missed our pass mark (0.2 eV and 25%, with differences under 50% off and 85% right in sign). RPBE met it. Trends between faces are barely tested. No measured case had a halogen, a precursor or a large ligand, or was on Mo or a silicide.", "In all 26 whole reactions that were checked against tabulated enthalpies (of metal halides, carbonyls and RuO₄), all four methods put the way from the gaseous precursor to the film too far uphill, by a mean 1.6 to 1.9 eV a molecule (47% to 57% of the mean size). Their spread doesn't show this error, and how it's shared among the steps is unknown.", "A random 162 steps were searched again on PET-MAD alone, about three times as hard and from another seed. In rev-vdW-DF2 its top was over 0.1 eV lower (about 14% of a typical barrier) in 24, and that much higher in 11. Only 10 of the lower ones were converged saddles that lead to the products, and those were at most 0.5 eV lower.", "As a test of the program alone, VASP made r²SCAN+rVV10 single points on the same structures for 1099 steps of smaller fragments without spin. Its barriers differed from our DFT code's by a mean 0.004 eV (0.6% of their mean size), and by at most 0.03."], "outcome": "The top is a saddle that was converged on DFT's forces, with a negative curvature along its mode. DFT relaxations from its two sides gave the structures before and after it. Those could stop at 0.05 eV/Å, so either may be a shelf and no true minimum. It's the highest point of a path of several stages, not all of which DFT followed.", "top_above_the_reactants_eV": {"rev-vdW-DF2": 1.3, "r²SCAN+rVV10": 1.43, "optB88-vdW": 1.26, "RPBE": 1.51, "range": "0.25 eV, 18% of their mean size (0.17 eV without RPBE)"}, "reaction_energy_eV": {"rev-vdW-DF2": -0.45, "r²SCAN+rVV10": -0.4, "optB88-vdW": -0.54, "RPBE": -0.73, "range": "0.33 eV, 62% of their mean size (0.14 eV without RPBE)", "signs": "agree"}, "rates": {"about": "By transition-state theory, at kT/h over the highest in free energy of the top and the two sides, with no tunnelling, diffusion or count of equivalent paths. Where two fragments meet, a constant is per site, and is to be multiplied by both coverages. The adsorbate's atoms vibrate harmonically on a rigid slab, with imaginary modes and those under 50 cm⁻¹ raised to that, which understates the entropy of what is loosely bound.", "°C": [200, 300, 400], "forward": {"rev-vdW-DF2_zero_point_change_to_the_top_eV": -0.06, "rev-vdW-DF2_prefactor_over_the_top_at_300_°C_per_s": "3.6e+11", "log10_rate_constant_per_s": {"rev-vdW-DF2": [-1.6, 0.7, 2.3], "r²SCAN+rVV10": [-3.0, -0.5, 1.3], "optB88-vdW": [-1.2, 1.0, 2.6], "RPBE": [-3.8, -1.2, 0.7], "range": [2.6, 2.2, 1.9], "range_without_RPBE": [1.8, 1.5, 1.3]}}, "backward": {"rev-vdW-DF2_zero_point_change_to_the_top_eV": -0.17, "rev-vdW-DF2_prefactor_over_the_top_at_300_°C_per_s": "1.6e+12", "log10_rate_constant_per_s": {"rev-vdW-DF2": [-4.7, -1.7, 0.4], "r²SCAN+rVV10": [-5.6, -2.4, -0.2], "optB88-vdW": [-5.2, -2.1, 0.1], "RPBE": [-9.9, -6.0, -3.2], "range": [5.2, 4.3, 3.6], "range_without_RPBE": [0.9, 0.7, 0.6]}}}, "in_rev-vdW-DF2": {"apart": {"Rh(C2H4)2(Cp)*": "Rh to 4 Rh; C to 2 Rh (×2); H to 1 Rh; C to 1 Rh (×4)", "O*": "O to 4 Rh", "Rh(C2H4)2*": "Rh to 4 Rh; C to 1 Rh (×2)", "cyclo[CH(O)CHCHCHCH]*": "O to 2 Rh; C to 1 Rh (×4)"}, "along_the_path": {"before": {"eV_against_the_top_on_the_structures_mesh": -1.21, "parting_Rh1–C18_Å": 2.09, "forming_C20–O24_Å": 3.18, "bonded": "Rh to 4 Rh; C to 2 Rh (×3); H to 1 Rh (×2); C to 1 Rh (×3); O to 2 Rh"}, "top": {"eV_against_the_top_on_the_structures_mesh": 0.0, "parting_Rh1–C18_Å": 2.16, "forming_C20–O24_Å": 1.94, "bonded": "Rh to 4 Rh; C to 2 Rh (×2); H to 1 Rh (×2); C to 1 Rh (×3); O to 2 Rh"}, "after": {"eV_against_the_top_on_the_structures_mesh": -0.49, "parting_Rh1–C18_Å": 2.1, "forming_C20–O24_Å": 1.46, "bonded": "Rh to 4 Rh; C to 2 Rh (×2); H to 1 Rh (×2); C to 1 Rh (×3); O to 2 Rh"}}, "at_the_top": {"bonds_to_the_slab_Å": {"Rh1–Rh(s)": [2.62, 2.65, 2.67, 2.68], "C5–Rh(s)": [2.15, 2.37], "H7–Rh(s)": [1.86], "C11–Rh(s)": [2.13, 2.45], "H13–Rh(s)": [1.92], "C14–Rh(s)": [2.07], "C16–Rh(s)": [2.29], "C22–Rh(s)": [2.18], "O24–Rh(s)": [2.02, 2.1]}, "own_bonds_Å": {"Rh1–C2": 2.11, "C2–C5": 1.47, "C5–H7": 1.17, "Rh1–C8": 2.12, "C8–C11": 1.47, "C11–H13": 1.15, "C14–C16": 1.47, "Rh1–C18": 2.16, "C16–C18": 1.48, "C18–C20": 1.46, "C14–C22": 1.48, "C20–C22": 1.47}, "bader_charge_e": -0.95, "bader_charges_e": {"Rh1": 0.26, "C2": -0.11, "C5": -0.18, "C8": -0.11, "C11": -0.17, "C14": -0.09, "C16": -0.09, "C18": -0.1, "C20": 0.11, "C22": -0.09, "O24": -0.78}, "work_function_eV": {"clean": 5.37, "with_it": 4.44}, "d_band_centre_of_the_bonded_atoms_when_clean_eV": -1.69, "largest_move_of_a_slab_atom_Å": 0.22, "wavenumbers_cm-1": "448i 93 96 108 134 141 154 170 175 190 197 220 222 241 319 335 374 376 379 390 424 448 510 524 555 578 660 688 704 735 746 762 821 862 894 905 913 930 941 952 959 971 1018 1024 1037 1041 1130 1144 1164 1167 1210 1234 1242 1294 1311 1319 1344 1372 1389 2224 2366 2888 2898 2924 2940 2967 2977 3027 3033 3033 3054 3091", "structure_Å": "Rh1 0.00 0.00 1.91; C2 0.41 -1.92 2.66; H3 -0.50 -2.53 2.72; H4 0.72 -1.53 3.65; C5 1.50 -2.51 1.88; H6 2.51 -2.28 2.24; H7 1.42 -3.67 1.87; C8 0.62 1.85 2.73; H9 -0.26 2.45 2.98; H10 1.05 1.34 3.61; C11 1.62 2.53 1.90; H12 2.67 2.35 2.17; H13 1.46 3.67 1.91; C14 -4.03 1.00 2.00; H15 -4.78 1.70 2.40; C16 -2.60 1.28 2.20; H17 -2.31 2.26 2.59; C18 -1.98 0.06 2.76; H19 -1.40 0.15 3.70; C20 -2.97 -1.01 2.72; H21 -2.96 -1.82 3.44; C22 -4.23 -0.46 2.19; H23 -5.18 -0.83 2.58; O24 -2.63 -2.25 1.27; Rh(s) 1.34 -1.32 0.09; Rh(s) 1.33 1.42 0.10; Rh(s) -1.37 -1.29 0.01; Rh(s) -1.50 1.41 0.19; Rh(s) 1.30 -4.01 0.05; Rh(s) 1.29 4.12 0.05; Rh(s) -4.13 1.40 -0.03; Rh(s) -4.15 -1.29 0.19"}}, "notes": ["Whatever has over nine atoms other than H is in a wider cell than the rest. Each energy is taken against its own cell's clean slab."], "doubts": ["Some of these results are doubtful; see the notes after them."], "notes_on_the_results": {"doubts": ["Rh(C2H4)2(Cp)* has a ring that lies on the slab, and holds its Rh by only one carbon, so it's well on the way to splitting."]}, "run_times": ["a search for a fragment's poses with the learned potential PET-MAD (148 atoms): 2,364 s on 16 vCPUs (Intel Xeon).", "a search for a step's saddles with the learned potential PET-MAD (149 atoms): 9,033 s on 16 vCPUs (Intel Xeon).", "rev-vdW-DF2 search for a saddle and its ends in our DFT code, with the learned potential PET-MAD choosing the steps (149 atoms): 4,038 s on 16 vCPUs (AMD EPYC).", "rev-vdW-DF2 relaxation of a slab in our DFT code (125 atoms): 209 s on 16 vCPUs (Intel Xeon).", "a run of our DFT code that needed more memory, 2 runs (125 to 149 atoms): 680 to 912 s each on 16 vCPUs (Intel Xeon).", "rev-vdW-DF2 single point on a slab in our DFT code, with a search for lower electronic states, 2 runs (125 to 149 atoms): 531 to 1,073 s each on 32 vCPUs (AMD EPYC, Intel Xeon).", "r²SCAN+rVV10 single point on a slab in our DFT code, with a search for lower electronic states, 2 runs (125 to 149 atoms): 416 to 561 s each on 16 vCPUs (AMD EPYC, Intel Xeon).", "optB88-vdW single point on a slab in our DFT code, with a search for lower electronic states, 2 runs (125 to 149 atoms): 151 to 161 s each on 16 vCPUs (AMD EPYC).", "RPBE single point on a slab in our DFT code, with a search for lower electronic states, 2 runs (125 to 149 atoms): 151 to 285 s each on 16 vCPUs (AMD EPYC, Intel Xeon).", "rev-vdW-DF2 single point on a slab in our DFT code, with a search for lower electronic states (125 atoms): 210 s on 16 vCPUs (Intel Xeon).", "searches for saddles and their ends with a learned potential, and not DFT (149 atoms): 30 s on one shared H100.", "rev-vdW-DF2 force constants of an adsorbate by finite differences in our DFT code, 4 runs (149 atoms): 1,631 to 6,233 s each on 16 vCPUs (AMD EPYC, Intel Xeon)."]}